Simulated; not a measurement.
{"material": "amorphous SiO₂/largely crystalline HfO₂ with an oxide layer of 75% Ta and 25% Nb", "family": "dipole layers between amorphous silica and largely crystalline hafnia", "design": {"dopant": "Ta", "codopant": "Nb", "share": 25}, "added_cations_1e14_per_cm2": {"Nb": 1.81, "Ta": 5.44}, "method": "Learned potentials made this structure. NEP89 quenched the two films, and PET-MAD relaxed them, and then, with every mass set to 25 u, melted the middle of the stack at 5000 K, held it at 3200 K for 4.5 ps, cooled it to 1400 K in 9 ps and then to 100 K, and relaxed it. r²SCAN at 500 eV (PAW, Γ point, dipole correction) then relaxed it for up to 12 steps, towards 0.12 eV/Å. Atoms tagged 0 stayed where the potentials put them, and those tagged 2 moved as one body. The undoped stacks' and crystalline oxides' values were calculated beforehand in the DFT code, with the same PAW files. A threshold shift is the vacuum step of a blank, which is the same stack with a layer of HfO₂, less this stack's.", "check_against_measurements": "This method missed its check: for six elements, differences between mean shifts were 0.32 V off, where 0.25 was allowed and predicting no change gives 0.44. That supports a large change's direction, and not its size. The other quantities are unchecked. No measured shift was compared for Nb.", "limits": "There is no silicon channel, gate metal or fixed charge, and the layer was put at the interface by hand. The potentials have no explicit long-range electrostatics. PET-MAD's energies favour large dipoles more than r²SCAN's do, so it probably exaggerates differences between layers. The slab's free faces can set its gap. The melt's height is fixed by an assumed volume for each oxide, which the added thickness mostly repeats.", "note": "This is one small glass. Its step scatters from glass to glass by 0.6 to 1.2 V, depending on the layer, so only the mean of many is a prediction. A state's shares are as the DFT code divides it among the atoms, and another division would give other shares.", "zero_of_the_shifts": "The blank only adds HfO₂ to HfO₂, which should shift nothing, yet its vacuum step lies 0.26 ± 0.05 V from that of the stack with no layer, for an unknown cause. So the zero of these shifts is unsure by about that much, and those from the blank were mostly more negative than the measured ones. This layer's mean shift is negative from the blank and positive from the stack with no layer, so the calculation doesn't show which way it moves a threshold.", "threshold_shift_of_all_cells_V": {"mean": -0.196, "standard_error": 0.076, "cells": 127, "mean_from_the_stack_with_no_layer": 0.067}, "r2SCAN": {"vacuum_step_hafnia_less_silica_eV": -1.629, "slab_gap_eV": 3.688, "highest_filled_state_shares": {"O": 0.95, "Si": 0.0, "Hf": 0.02, "Ta": 0.02, "Nb": 0.01}, "lowest_empty_state_shares": {"O": 0.37, "Si": 0.0, "Hf": 0.06, "Ta": 0.48, "Nb": 0.09}, "threshold_shift_V": 0.363, "largest_force_left_eV_per_angstrom": 1.087, "dopants": {"Nb": {"effective_coordination_number": 4.61, "oxygen_bond_angstrom": 1.923, "share_of_its_oxygens_on_Si": 0.0, "share_of_its_oxygens_on_Hf": 0.55}, "Ta": {"effective_coordination_number": 4.75, "oxygen_bond_angstrom": 1.926, "share_of_its_oxygens_on_Si": 0.11, "share_of_its_oxygens_on_Hf": 0.56}}, "Si_O_Si_bridges": 45, "oxygens_on_one_Si": 6, "O_O_bonds": 0}, "structure_from_the_learned_potentials": {"cell_angstrom": [10.5, 10.5, 30.0], "elements": "O O Si O O O O O O Si Si O Si Si Si O O O Si O O O Si O O O Si Si O O Si O O O Si O Si O O Si O O O O O Si O Si O Si Si O O Si Si Si O O O O O Si O O O O Si Si O O O O Hf O O Hf Hf O O Hf O O O Hf O O O O O O O O O Hf O O O Hf Hf O O Hf O Hf O O Hf O Hf O Hf O O O Hf O Hf Hf O O O O O Hf Hf O Hf Hf Hf Hf O O O O O O Hf O O O O Hf O O Ta O Ta O O O Nb O O O Ta O O O Ta Nb O O O O Ta O O O O O O Ta", "tags": "0111101110000010111110111110000101101110001000100110001101101110110101012112212111112221121122221122211112222121211112222211211211111122112222221111111111111111111111111111", "positions_angstrom": [[4.499, 5.243, 8.286], [2.043, 2.772, 9.994], [6.574, 4.354, 14.815], [6.172, 7.135, 12.797], [9.536, 0.205, 10.624], [5.368, 9.921, 8.116], [5.55, 4.65, 13.597], [2.464, 3.208, 12.918], [6.799, 7.455, 10.198], [0.792, 3.009, 8.936], [7.914, 2.068, 6.662], [8.447, 5.785, 8.795], [2.76, 0.124, 5.922], [0.438, 2.083, 6.152], [8.309, 6.909, 9.924], [2.792, 8.955, 5.508], [1.045, 6.048, 11.812], [9.124, 8.305, 9.653], [10.179, 6.816, 12.223], [7.772, 9.157, 11.846], [10.308, 8.44, 11.961], [0.823, 3.657, 5.767], [3.518, 9.106, 11.283], [6.034, 0.969, 10.122], [8.081, 0.691, 14.302], [8.829, 2.163, 12.23], [2.298, 2.294, 11.555], [3.788, 9.513, 8.309], [1.086, 4.467, 8.218], [6.609, 2.054, 5.657], [2.963, 7.455, 6.339], [5.43, 5.519, 10.989], [4.731, 3.863, 6.032], [6.208, 1.904, 12.459], [4.497, 4.776, 9.876], [4.02, 1.155, 5.503], [2.6, 6.215, 11.501], [8.964, 6.275, 11.272], [5.114, 9.103, 11.57], [8.201, 5.135, 7.338], [9.337, 1.757, 5.909], [6.716, 5.608, 6.769], [0.907, 1.478, 11.836], [8.079, 3.522, 7.366], [2.84, 0.066, 7.541], [6.01, 0.874, 8.531], [4.985, 3.264, 10.22], [5.057, 2.26, 6.189], [9.622, 5.495, 6.568], [9.939, 1.673, 11.16], [5.239, 1.947, 11.141], [3.342, 8.028, 7.816], [1.396, 0.926, 5.461], [5.08, 5.308, 6.757], [9.205, 9.198, 11.028], [5.205, 5.845, 12.57], [7.493, 1.018, 7.853], [2.76, 9.61, 12.66], [2.882, 7.679, 10.911], [1.676, 6.366, 6.356], [2.998, 5.127, 10.375], [6.462, 8.221, 11.608], [10.003, 2.746, 9.922], [4.261, 6.503, 5.958], [3.366, 9.842, 9.853], [9.884, 6.476, 13.73], [0.707, 5.04, 6.705], [7.624, 1.908, 13.276], [0.707, 1.94, 7.734], [1.576, 1.014, 14.633], [5.08, 1.998, 7.802], [3.734, 1.485, 11.555], [9.045, 4.822, 23.0], [5.24, 10.164, 20.706], [6.336, 1.219, 16.505], [3.793, 2.235, 24.105], [7.293, 2.236, 24.107], [5.546, 2.31, 20.663], [5.542, 6.184, 24.48], [8.982, 9.216, 19.266], [3.871, 7.971, 18.835], [5.543, 7.536, 20.584], [7.484, 3.08, 14.39], [7.124, 6.154, 16.882], [0.289, 8.958, 22.724], [9.046, 3.379, 24.529], [3.793, 8.957, 22.721], [8.883, 4.885, 17.104], [9.034, 7.677, 20.64], [3.797, 6.236, 22.521], [0.338, 10.3, 19.074], [2.111, 10.398, 20.886], [7.288, 8.956, 22.722], [9.038, 10.07, 23.007], [7.291, 6.237, 22.521], [9.039, 0.936, 24.479], [0.431, 5.065, 18.826], [0.229, 6.375, 20.35], [5.541, 10.074, 23.01], [7.298, 3.707, 22.713], [2.042, 3.377, 24.523], [0.471, 1.391, 20.389], [9.226, 2.424, 20.536], [5.599, 3.803, 19.232], [8.998, 5.114, 20.663], [0.294, 6.238, 22.52], [5.546, 4.824, 22.998], [5.542, 0.939, 24.486], [0.29, 7.481, 24.11], [9.064, 10.419, 20.909], [3.792, 7.482, 24.11], [10.452, 7.856, 18.557], [9.037, 8.625, 24.534], [4.311, 2.308, 18.376], [9.253, 3.634, 18.642], [5.632, 5.029, 20.919], [7.323, 6.459, 20.429], [0.292, 2.234, 24.104], [2.041, 6.182, 24.476], [3.796, 3.706, 22.711], [2.042, 0.935, 24.477], [0.289, 0.987, 22.52], [1.925, 7.722, 20.351], [7.468, 1.439, 20.475], [7.288, 7.481, 24.111], [0.605, 6.42, 16.108], [2.05, 3.914, 18.51], [2.041, 10.069, 23.005], [9.727, 5.224, 15.232], [3.716, 6.414, 20.42], [2.875, 5.874, 17.164], [6.854, 5.392, 18.755], [1.991, 5.28, 20.919], [7.663, 5.562, 14.887], [3.799, 0.987, 22.522], [2.041, 8.625, 24.532], [3.782, 1.233, 20.337], [0.427, 2.544, 18.68], [7.289, 0.987, 22.523], [0.294, 3.707, 22.709], [5.538, 8.628, 24.539], [2.045, 4.821, 22.998], [9.042, 6.184, 24.478], [5.544, 3.381, 24.524], [5.712, 9.029, 19.198], [3.144, 0.15, 18.65], [3.566, 7.442, 16.775], [3.544, 10.244, 15.735], [7.299, 7.922, 18.763], [0.31, 3.678, 14.648], [4.464, 1.064, 16.828], [2.251, 2.52, 20.296], [5.235, 9.763, 17.593], [3.826, 4.838, 19.162], [2.275, 9.583, 14.507], [6.035, 4.412, 16.333], [3.608, 6.083, 12.775], [3.003, 7.874, 14.966], [1.995, 2.782, 14.798], [10.4, 8.026, 16.538], [8.982, 9.857, 17.105], [3.904, 2.226, 15.502], [8.684, 7.406, 16.296], [1.986, 3.349, 16.643], [1.943, 9.212, 19.096], [0.516, 9.083, 15.032], [9.002, 2.215, 16.925], [5.419, 7.165, 16.604], [1.937, 8.656, 17.263], [7.361, 2.819, 18.94], [7.258, 10.418, 19.165], [8.151, 0.81, 16.232]]}, "structure_after_r2SCAN": {"cell_angstrom": [10.5, 10.5, 30.0], "elements": "O O Si O O O O O O Si Si O Si Si Si O O O Si O O O Si O O O Si Si O O Si O O O Si O Si O O Si O O O O O Si O Si O Si Si O O Si Si Si O O O O O Si O O O O Si Si O O O O Hf O O Hf Hf O O Hf O O O Hf O O O O O O O O O Hf O O O Hf Hf O O Hf O Hf O O Hf O Hf O Hf O O O Hf O Hf Hf O O O O O Hf Hf O Hf Hf Hf Hf O O O O O O Hf O O O O Hf O O Ta O Ta O O O Nb O O O Ta O O O Ta Nb O O O O Ta O O O O O O Ta", "tags": "0111101110000010111110111110000101101110001000100110001101101110110101012112212111112221121122221122211112222121211112222211211211111122112222221111111111111111111111111111", "positions_angstrom": [[4.499, 5.243, 8.286], [2.091, 2.738, 9.895], [6.586, 4.526, 14.755], [6.121, 7.216, 12.74], [9.474, 0.322, 10.486], [5.368, 9.921, 8.116], [5.467, 4.777, 13.63], [2.429, 3.397, 12.678], [6.723, 7.489, 10.135], [0.792, 3.009, 8.936], [7.914, 2.068, 6.662], [8.447, 5.785, 8.795], [2.76, 0.124, 5.922], [0.438, 2.083, 6.152], [8.244, 6.989, 9.825], [2.792, 8.955, 5.508], [1.019, 6.156, 11.714], [8.995, 8.403, 9.481], [10.181, 6.999, 12.046], [7.766, 9.207, 11.735], [10.345, 8.586, 11.686], [0.823, 3.657, 5.767], [3.524, 9.174, 11.215], [6.04, 1.0, 10.122], [7.893, 0.836, 14.392], [8.839, 2.161, 12.253], [2.304, 2.314, 11.451], [3.788, 9.513, 8.309], [1.086, 4.467, 8.218], [6.609, 2.054, 5.657], [2.963, 7.455, 6.339], [5.395, 5.546, 10.986], [4.731, 3.863, 6.032], [6.199, 2.009, 12.453], [4.477, 4.795, 9.867], [4.02, 1.155, 5.503], [2.583, 6.272, 11.439], [8.942, 6.418, 11.171], [5.107, 9.194, 11.538], [8.201, 5.135, 7.338], [9.337, 1.757, 5.909], [6.716, 5.608, 6.769], [0.912, 1.506, 11.777], [8.079, 3.522, 7.366], [2.84, 0.066, 7.541], [6.01, 0.874, 8.531], [4.985, 3.294, 10.194], [5.057, 2.26, 6.189], [9.622, 5.495, 6.568], [9.923, 1.726, 11.143], [5.249, 1.994, 11.131], [3.342, 8.028, 7.816], [1.396, 0.926, 5.461], [5.08, 5.308, 6.757], [9.154, 9.303, 10.844], [5.15, 5.924, 12.547], [7.493, 1.018, 7.853], [2.696, 9.812, 12.465], [2.93, 7.729, 10.866], [1.676, 6.366, 6.356], [2.973, 5.162, 10.335], [6.438, 8.283, 11.545], [10.019, 2.84, 9.945], [4.261, 6.503, 5.958], [3.351, 9.917, 9.813], [9.831, 6.783, 13.559], [0.707, 5.04, 6.705], [7.603, 2.015, 13.292], [0.707, 1.94, 7.734], [1.564, 1.308, 14.607], [5.08, 1.998, 7.802], [3.745, 1.536, 11.551], [9.218, 5.462, 22.555], [5.691, 10.925, 20.184], [6.272, 1.929, 16.26], [3.966, 2.875, 23.661], [7.466, 2.876, 23.663], [5.674, 2.981, 20.148], [5.715, 6.824, 24.036], [9.194, 9.757, 18.848], [4.077, 8.572, 18.441], [5.702, 8.227, 20.198], [7.532, 3.333, 14.243], [7.229, 6.627, 16.499], [0.462, 9.598, 22.279], [9.219, 4.02, 24.085], [3.966, 9.598, 22.276], [8.931, 5.263, 16.834], [9.205, 8.236, 20.243], [3.97, 6.876, 22.077], [0.528, 10.908, 18.711], [2.324, 11.02, 20.433], [7.46, 9.597, 22.278], [9.211, 10.71, 22.562], [7.464, 6.878, 22.077], [9.212, 1.576, 24.035], [0.553, 5.723, 18.465], [0.439, 7.041, 19.942], [5.714, 10.714, 22.565], [7.47, 4.348, 22.269], [2.215, 4.017, 24.079], [0.647, 2.026, 19.968], [9.36, 2.951, 20.209], [5.752, 4.352, 18.563], [9.159, 5.686, 20.252], [0.466, 6.878, 22.076], [5.719, 5.464, 22.554], [5.715, 1.579, 24.042], [0.463, 8.121, 23.665], [9.06, 10.96, 20.452], [3.964, 8.122, 23.665], [10.735, 8.419, 18.244], [9.21, 9.266, 24.09], [4.317, 2.893, 17.949], [9.408, 4.347, 18.549], [5.753, 5.707, 20.475], [7.442, 7.095, 20.037], [0.464, 2.875, 23.659], [2.214, 6.822, 24.032], [3.968, 4.346, 22.267], [2.214, 1.575, 24.032], [0.462, 1.627, 22.076], [2.135, 8.36, 19.975], [7.55, 1.983, 19.981], [7.461, 8.122, 23.666], [0.604, 6.732, 15.839], [2.194, 4.615, 18.09], [2.214, 10.709, 22.56], [9.754, 5.468, 14.985], [3.964, 6.956, 19.989], [2.843, 6.533, 17.015], [7.005, 6.031, 18.395], [2.195, 5.897, 20.464], [7.641, 5.776, 14.67], [3.972, 1.627, 22.078], [2.214, 9.265, 24.088], [3.947, 1.912, 19.88], [0.556, 3.228, 18.327], [7.462, 1.628, 22.079], [0.466, 4.347, 22.265], [5.711, 9.269, 24.094], [2.218, 5.461, 22.554], [9.215, 6.824, 24.034], [5.717, 4.022, 24.08], [5.855, 9.625, 18.737], [3.459, 0.632, 18.234], [3.675, 7.968, 16.427], [3.782, 10.587, 15.285], [7.449, 8.578, 18.424], [0.231, 3.906, 14.319], [4.507, 1.508, 16.45], [2.402, 3.14, 19.921], [5.517, 10.144, 17.014], [4.021, 5.386, 18.736], [2.311, 9.944, 14.287], [6.108, 4.696, 16.31], [3.549, 6.138, 12.742], [3.029, 8.186, 14.668], [1.943, 3.11, 14.542], [10.486, 8.412, 16.173], [9.323, 10.114, 16.785], [3.842, 2.627, 15.157], [8.74, 7.8, 15.965], [2.068, 4.035, 16.229], [2.101, 9.788, 18.699], [0.531, 9.323, 14.612], [9.09, 2.431, 16.638], [5.456, 7.466, 16.192], [2.061, 9.306, 16.824], [7.562, 3.438, 18.578], [7.557, 11.161, 18.325], [8.069, 1.052, 16.334]]}, "run_times": ["melt and quench of 2 cells with the learned potential PET-MAD, 64 runs (172 atoms): 3,466 to 6,627 s each on 4 vCPUs (AMD EPYC, Intel Xeon).", "r²SCAN relaxation, 128 runs (172 atoms): 137 to 808 s each on 16 vCPUs (AMD EPYC, Intel Xeon).", "HSE06 single point, 4 runs (172 atoms): 474 to 618 s each on 16 vCPUs (AMD EPYC)."]}